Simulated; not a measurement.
{"series": "A free film of monoclinic (P2₁/c) Hf0.5Zr0.5O2 with (010) faces, 6 layers of cations thick, at its crystal's own lattice, with n × (NH3 taken up) on each face of the cell", "what_changes": "the number n", "about": "These values are gathered from the members' own records, and the series may have further members that aren't given here. A pair of members is compared in the methods that have both. The methods disagree on it if two put it in opposite orders, each by more than any stated margin, and it's otherwise too close to tell if one is within that margin. Signs are counted likewise. A percentage is null where the mean size is within the margin. Agreement between methods doesn't show that they're right.", "quantities": [{"quantity": "the mean surface energy of its two faces, against free NH3 at 0 K, in J/m²", "methods_and_checks": ["Single points, in VASP unless another code is named, on r²SCAN+rVV10 structures that the learned potential PET-MAD searched, at 0 K with static nuclei. One-shot HSE06 is HSE06's energy and levels on r²SCAN+rVV10's orbitals, without self-consistency. r²SCAN+rVV10's adsorption energies of water, with no vibrations, against 10 heats measured on oxides' powders: 39% off on average (our mark is 25%), and 10 are too large in size; the changes between them are 59% off (mark 50%), and 26 of 33 go the right way. This missed our marks. r²SCAN+rVV10's adsorption energies of water and ammonia, with no vibrations, against 6 from thermal desorption off single faces of TiO2 and MgO: 24% off on average (our mark is 25%), and 5 are too large in size; the changes between them are 40% off (mark 50%), and 6 of 6 go the right way. This met our marks. r²SCAN+rVV10's surface energies with water, against 7 measured on powders: 62% off on average (our mark is 25%), and 0 are too large in size; the changes between them are 92% off (mark 50%), and 13 of 17 go the right way. This missed our marks. A search with twice the effort, from another seed, found a lower form, by over 0.02 J/m², in 3 of 34 films with an ending or moved ions that keep their phase. The largest gain was 0.09 J/m², or 8% of their mean surface energy. The records give the forms so found, but a film with no such start may have missed as much."], "members": [{"member": "n = 1", "r²SCAN+rVV10": 1.051, "r²SCAN": 0.936, "PBEsol": 0.84, "LDA": 0.843, "one-shot HSE06": 0.932, "HSE06": 0.928}, {"member": "n = 2", "r²SCAN+rVV10": 0.708, "r²SCAN": 0.699, "PBEsol": 0.59, "LDA": 0.33, "one-shot HSE06": 0.786, "HSE06": 0.779}], "agreement": {"margin": 0.02, "all methods": {"on_each_member's_sign": {"agree": 2, "disagree": 0}, "on_each_pair's_order": {"agree": 1, "disagree": 0}}, "r²SCAN against r²SCAN+rVV10": {"on_each_member's_sign": {"agree": 2, "disagree": 0}, "on_each_pair's_order": {"agree": 1, "disagree": 0}, "mean_difference": -0.062, "mean_absolute_difference_as_percent_of_the_mean_size": 7.0, "mean_absolute_difference_in_changes_between_members_as_percent_of_their_mean_size": 30.9}, "PBEsol against r²SCAN+rVV10": {"on_each_member's_sign": {"agree": 2, "disagree": 0}, "on_each_pair's_order": {"agree": 1, "disagree": 0}, "mean_difference": -0.164, "mean_absolute_difference_as_percent_of_the_mean_size": 18.7, "mean_absolute_difference_in_changes_between_members_as_percent_of_their_mean_size": 27.1}, "LDA against r²SCAN+rVV10": {"on_each_member's_sign": {"agree": 2, "disagree": 0}, "on_each_pair's_order": {"agree": 1, "disagree": 0}, "mean_difference": -0.293, "mean_absolute_difference_as_percent_of_the_mean_size": 33.3, "mean_absolute_difference_in_changes_between_members_as_percent_of_their_mean_size": 49.6}, "one-shot HSE06 against r²SCAN+rVV10": {"on_each_member's_sign": {"agree": 2, "disagree": 0}, "on_each_pair's_order": {"agree": 1, "disagree": 0}, "mean_difference": -0.0205, "mean_absolute_difference_as_percent_of_the_mean_size": 11.2, "mean_absolute_difference_in_changes_between_members_as_percent_of_their_mean_size": 57.4}, "HSE06 against r²SCAN+rVV10": {"on_each_member's_sign": {"agree": 2, "disagree": 0}, "on_each_pair's_order": {"agree": 1, "disagree": 0}, "mean_difference": -0.026, "mean_absolute_difference_as_percent_of_the_mean_size": 11.0, "mean_absolute_difference_in_changes_between_members_as_percent_of_their_mean_size": 56.6}}}, {"quantity": "the film's energy over the compound's usual crystal, against free NH3 at 0 K, in meV per cation", "methods_and_checks": ["Single points, in VASP unless another code is named, on r²SCAN+rVV10 structures that the learned potential PET-MAD searched, at 0 K with static nuclei. One-shot HSE06 is HSE06's energy and levels on r²SCAN+rVV10's orbitals, without self-consistency. r²SCAN+rVV10's adsorption energies of water, with no vibrations, against 10 heats measured on oxides' powders: 39% off on average (our mark is 25%), and 10 are too large in size; the changes between them are 59% off (mark 50%), and 26 of 33 go the right way. This missed our marks. r²SCAN+rVV10's adsorption energies of water and ammonia, with no vibrations, against 6 from thermal desorption off single faces of TiO2 and MgO: 24% off on average (our mark is 25%), and 5 are too large in size; the changes between them are 40% off (mark 50%), and 6 of 6 go the right way. This met our marks. r²SCAN+rVV10's surface energies with water, against 7 measured on powders: 62% off on average (our mark is 25%), and 0 are too large in size; the changes between them are 92% off (mark 50%), and 13 of 17 go the right way. This missed our marks. A search with twice the effort, from another seed, found a lower form, by over 0.02 J/m², in 3 of 34 films with an ending or moved ions that keep their phase. The largest gain was 0.09 J/m², or 8% of their mean surface energy. The records give the forms so found, but a film with no such start may have missed as much."], "members": [{"member": "n = 1", "r²SCAN+rVV10": 290.4, "r²SCAN": 258.6, "PBEsol": 232.2, "LDA": 233.0, "one-shot HSE06": 257.6, "HSE06": 256.3}, {"member": "n = 2", "r²SCAN+rVV10": 195.6, "r²SCAN": 193.2, "PBEsol": 162.9, "LDA": 91.2, "one-shot HSE06": 217.1, "HSE06": 215.3}], "agreement": {"margin": 3.0, "all methods": {"on_each_member's_sign": {"agree": 2, "disagree": 0}, "on_each_pair's_order": {"agree": 1, "disagree": 0}}, "r²SCAN against r²SCAN+rVV10": {"on_each_member's_sign": {"agree": 2, "disagree": 0}, "on_each_pair's_order": {"agree": 1, "disagree": 0}, "mean_difference": -17.1, "mean_absolute_difference_as_percent_of_the_mean_size": 7.0, "mean_absolute_difference_in_changes_between_members_as_percent_of_their_mean_size": 31.0}, "PBEsol against r²SCAN+rVV10": {"on_each_member's_sign": {"agree": 2, "disagree": 0}, "on_each_pair's_order": {"agree": 1, "disagree": 0}, "mean_difference": -45.4, "mean_absolute_difference_as_percent_of_the_mean_size": 18.7, "mean_absolute_difference_in_changes_between_members_as_percent_of_their_mean_size": 26.9}, "LDA against r²SCAN+rVV10": {"on_each_member's_sign": {"agree": 2, "disagree": 0}, "on_each_pair's_order": {"agree": 1, "disagree": 0}, "mean_difference": -80.9, "mean_absolute_difference_as_percent_of_the_mean_size": 33.3, "mean_absolute_difference_in_changes_between_members_as_percent_of_their_mean_size": 49.6}, "one-shot HSE06 against r²SCAN+rVV10": {"on_each_member's_sign": {"agree": 2, "disagree": 0}, "on_each_pair's_order": {"agree": 1, "disagree": 0}, "mean_difference": -5.65, "mean_absolute_difference_as_percent_of_the_mean_size": 11.2, "mean_absolute_difference_in_changes_between_members_as_percent_of_their_mean_size": 57.3}, "HSE06 against r²SCAN+rVV10": {"on_each_member's_sign": {"agree": 2, "disagree": 0}, "on_each_pair's_order": {"agree": 1, "disagree": 0}, "mean_difference": -7.2, "mean_absolute_difference_as_percent_of_the_mean_size": 11.1, "mean_absolute_difference_in_changes_between_members_as_percent_of_their_mean_size": 56.8}}}, {"quantity": "the film's gap, in eV", "methods_and_checks": ["Single points, in VASP unless another code is named, on r²SCAN+rVV10 structures that the learned potential PET-MAD searched, at 0 K with static nuclei. One-shot HSE06 is HSE06's energy and levels on r²SCAN+rVV10's orbitals, without self-consistency. The crystals' ionisation energies in HSE06, one-shot or self-consistent, against 9 from photoemission on oxides and GaN: 7% off on average (our mark is 10%), and 3 are too large in size; the changes between them are 71% off (mark 50%), and 24 of 27 go the right way. This missed our marks. A search with twice the effort, from another seed, found a lower form, by over 0.02 J/m², in 3 of 34 films with an ending or moved ions that keep their phase. The largest gain was 0.09 J/m², or 8% of their mean surface energy. The records give the forms so found, but a film with no such start may have missed as much. With hydrogen on the faces, the levels depend on which of several nearly tied arrangements is lowest. In 33 of our first 94 watered films with several forms, those within 0.1 eV of each other differed by over 0.5 eV in the vacuum's step, and by up to 1.9 eV, or 30% of an ionisation energy. One-shot gaps are wider than self-consistent ones by 10% in TiO2, 32% in CeO2, and within 5% of them in our other compounds that had both."], "members": [{"member": "n = 1", "r²SCAN+rVV10": 4.13, "one-shot HSE06": 5.35, "HSE06": 5.26}, {"member": "n = 2", "r²SCAN+rVV10": 3.92, "one-shot HSE06": 4.63, "HSE06": 4.52}], "agreement": {"margin": 0.05, "all methods": {"on_each_member's_sign": {"agree": 2, "disagree": 0}, "on_each_pair's_order": {"agree": 1, "disagree": 0}}, "one-shot HSE06 against r²SCAN+rVV10": {"on_each_member's_sign": {"agree": 2, "disagree": 0}, "on_each_pair's_order": {"agree": 1, "disagree": 0}, "mean_difference": 0.965, "mean_absolute_difference_as_percent_of_the_mean_size": 24.0, "mean_absolute_difference_in_changes_between_members_as_percent_of_their_mean_size": 242.9}, "HSE06 against r²SCAN+rVV10": {"on_each_member's_sign": {"agree": 2, "disagree": 0}, "on_each_pair's_order": {"agree": 1, "disagree": 0}, "mean_difference": 0.865, "mean_absolute_difference_as_percent_of_the_mean_size": 21.5, "mean_absolute_difference_in_changes_between_members_as_percent_of_their_mean_size": 252.4}}}, {"quantity": "the crystal's ionisation energy through the film's faces, as their mean, in eV", "methods_and_checks": ["Single points, in VASP unless another code is named, on r²SCAN+rVV10 structures that the learned potential PET-MAD searched, at 0 K with static nuclei. One-shot HSE06 is HSE06's energy and levels on r²SCAN+rVV10's orbitals, without self-consistency. The crystals' ionisation energies in HSE06, one-shot or self-consistent, against 9 from photoemission on oxides and GaN: 7% off on average (our mark is 10%), and 3 are too large in size; the changes between them are 71% off (mark 50%), and 24 of 27 go the right way. This missed our marks. A search with twice the effort, from another seed, found a lower form, by over 0.02 J/m², in 3 of 34 films with an ending or moved ions that keep their phase. The largest gain was 0.09 J/m², or 8% of their mean surface energy. The records give the forms so found, but a film with no such start may have missed as much. With hydrogen on the faces, the levels depend on which of several nearly tied arrangements is lowest. In 33 of our first 94 watered films with several forms, those within 0.1 eV of each other differed by over 0.5 eV in the vacuum's step, and by up to 1.9 eV, or 30% of an ionisation energy. One-shot gaps are wider than self-consistent ones by 10% in TiO2, 32% in CeO2, and within 5% of them in our other compounds that had both."], "members": [{"member": "n = 1", "r²SCAN+rVV10": 5.73, "one-shot HSE06": 6.46, "HSE06": 6.44}, {"member": "n = 2", "r²SCAN+rVV10": 4.76, "one-shot HSE06": 5.5, "HSE06": 5.42}], "agreement": {"margin": 0.05, "all methods": {"on_each_member's_sign": {"agree": 2, "disagree": 0}, "on_each_pair's_order": {"agree": 1, "disagree": 0}}, "one-shot HSE06 against r²SCAN+rVV10": {"on_each_member's_sign": {"agree": 2, "disagree": 0}, "on_each_pair's_order": {"agree": 1, "disagree": 0}, "mean_difference": 0.735, "mean_absolute_difference_as_percent_of_the_mean_size": 14.0, "mean_absolute_difference_in_changes_between_members_as_percent_of_their_mean_size": 1.0}, "HSE06 against r²SCAN+rVV10": {"on_each_member's_sign": {"agree": 2, "disagree": 0}, "on_each_pair's_order": {"agree": 1, "disagree": 0}, "mean_difference": 0.685, "mean_absolute_difference_as_percent_of_the_mean_size": 13.1, "mean_absolute_difference_in_changes_between_members_as_percent_of_their_mean_size": 5.2}}}, {"quantity": "the energy of the change from the bare film, against free NH3 at 0 K, in eV for each (NH3 taken up)", "methods_and_checks": ["Single points, in VASP unless another code is named, on r²SCAN+rVV10 structures that the learned potential PET-MAD searched, at 0 K with static nuclei. One-shot HSE06 is HSE06's energy and levels on r²SCAN+rVV10's orbitals, without self-consistency. r²SCAN+rVV10's adsorption energies of water, with no vibrations, against 10 heats measured on oxides' powders: 39% off on average (our mark is 25%), and 10 are too large in size; the changes between them are 59% off (mark 50%), and 26 of 33 go the right way. This missed our marks. r²SCAN+rVV10's adsorption energies of water and ammonia, with no vibrations, against 6 from thermal desorption off single faces of TiO2 and MgO: 24% off on average (our mark is 25%), and 5 are too large in size; the changes between them are 40% off (mark 50%), and 6 of 6 go the right way. This met our marks. r²SCAN+rVV10's surface energies with water, against 7 measured on powders: 62% off on average (our mark is 25%), and 0 are too large in size; the changes between them are 92% off (mark 50%), and 13 of 17 go the right way. This missed our marks. A search with twice the effort, from another seed, found a lower form, by over 0.02 J/m², in 3 of 34 films with an ending or moved ions that keep their phase. The largest gain was 0.09 J/m², or 8% of their mean surface energy. The records give the forms so found, but a film with no such start may have missed as much."], "members": [{"member": "n = 1", "r²SCAN+rVV10": -1.056, "r²SCAN": -0.876, "PBEsol": -0.921, "LDA": -1.333, "one-shot HSE06": -0.702, "HSE06": -0.708}, {"member": "n = 2", "r²SCAN+rVV10": -0.812, "r²SCAN": -0.635, "PBEsol": -0.668, "LDA": -1.092, "one-shot HSE06": -0.472, "HSE06": -0.477}], "agreement": {"margin": 0.03, "all methods": {"on_each_member's_sign": {"agree": 2, "disagree": 0}, "on_each_pair's_order": {"agree": 1, "disagree": 0}}, "r²SCAN against r²SCAN+rVV10": {"on_each_member's_sign": {"agree": 2, "disagree": 0}, "on_each_pair's_order": {"agree": 1, "disagree": 0}, "mean_difference": 0.179, "mean_absolute_difference_as_percent_of_the_mean_size": 19.1, "mean_absolute_difference_in_changes_between_members_as_percent_of_their_mean_size": 1.2}, "PBEsol against r²SCAN+rVV10": {"on_each_member's_sign": {"agree": 2, "disagree": 0}, "on_each_pair's_order": {"agree": 1, "disagree": 0}, "mean_difference": 0.14, "mean_absolute_difference_as_percent_of_the_mean_size": 14.9, "mean_absolute_difference_in_changes_between_members_as_percent_of_their_mean_size": 3.7}, "LDA against r²SCAN+rVV10": {"on_each_member's_sign": {"agree": 2, "disagree": 0}, "on_each_pair's_order": {"agree": 1, "disagree": 0}, "mean_difference": -0.278, "mean_absolute_difference_as_percent_of_the_mean_size": 29.8, "mean_absolute_difference_in_changes_between_members_as_percent_of_their_mean_size": 1.2}, "one-shot HSE06 against r²SCAN+rVV10": {"on_each_member's_sign": {"agree": 2, "disagree": 0}, "on_each_pair's_order": {"agree": 1, "disagree": 0}, "mean_difference": 0.347, "mean_absolute_difference_as_percent_of_the_mean_size": 37.2, "mean_absolute_difference_in_changes_between_members_as_percent_of_their_mean_size": 5.7}, "HSE06 against r²SCAN+rVV10": {"on_each_member's_sign": {"agree": 2, "disagree": 0}, "on_each_pair's_order": {"agree": 1, "disagree": 0}, "mean_difference": 0.342, "mean_absolute_difference_as_percent_of_the_mean_size": 36.6, "mean_absolute_difference_in_changes_between_members_as_percent_of_their_mean_size": 5.3}}}, {"quantity": "the mean surface stress, in N/m", "methods_and_checks": ["Single points, in VASP unless another code is named, on r²SCAN+rVV10 structures that the learned potential PET-MAD searched, at 0 K with static nuclei. One-shot HSE06 is HSE06's energy and levels on r²SCAN+rVV10's orbitals, without self-consistency. It hasn't been checked against measurements. A search with twice the effort, from another seed, found a lower form, by over 0.02 J/m², in 3 of 34 films with an ending or moved ions that keep their phase. The largest gain was 0.09 J/m², or 8% of their mean surface energy. The records give the forms so found, but a film with no such start may have missed as much."], "members": [{"member": "n = 1", "r²SCAN+rVV10": 1.84}, {"member": "n = 2", "r²SCAN+rVV10": -0.58}]}]}